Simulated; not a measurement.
{"formula": "PuAlB4", "space_group": "Pbam", "property": "relaxed structure and formation energy", "method": {"name": "r²SCAN", "program": "dft", "known_error": "On compounds of Pa to Cm in our tests, with or without rVV10, it missed over 50 measured formation enthalpies by 0.07 to 0.08 eV per atom and 147 volumes by 2.2% on average."}, "notes": ["A learned potential took the relaxation's first steps, and DFT finished it. No distortion of lower symmetry was looked for, except any that an order of spins or orbitals brings, so the crystal may be unstable against one.", "The hull is built from a list of measured and predicted phases of these elements, in the same method. Most of those were relaxed by a learned potential and then loosely by DFT, which in a few left the potential's cell as it was.", "In our tests the cohesive energies of Th to Cm missed by up to 1 eV per atom.", "The density takes Pu's mass number as 244.", "A label such as B1 counts that element's sites, in the structure's order.", "Our list of phases has no other structure of this formula, so none was compared.", "A partly filled 5f shell has several states in r²SCAN, and a calculation can end in one that is up to 0.1 eV per atom above the lowest, with another gap and another ranking of the magnetic orders. In our tests, r²SCAN's volumes for metals with moments on plutonium ran from 6% too small to 10% too large.", "The moments on plutonium are the spins alone, without the orbital moment, which opposes the spin and is usually as large or larger. The real moments on plutonium, and their order, may be quite different, and in many such metals they vanish. With five 5f electrons plutonium's real moment is about 1 μB at most, and with six it is zero, so a larger spin here doesn't mean a larger real moment.", "Plutonium has no stable isotope, so this crystal is radioactive.", "r²SCAN can give a metal moments that are too large, or that the real one lacks, and can choose the wrong order."], "caution": "Some of these results are doubtful; see the notes after them.", "values": {"formation_energy_eV_per_atom": -0.485, "energy_above_hull_meV_per_atom": 19, "cohesive_energy_eV_per_atom": 5.75, "band_gap_eV": 0.0, "states_at_fermi_level_per_eV_per_atom": 0.11, "unenhanced_sommerfeld_coefficient_mJ_per_K2_per_mol_of_atoms": 0.26, "density_g_per_cm3": 8.49, "volume_Å3_per_atom": 10.24, "magnetic_order": "antiferromagnetic", "kind_of_order_is_decided_in_this_method": true, "net_moment_μB_per_formula_unit": 0.0, "formation_energy_with_spin_orbit_eV_per_atom": -0.488, "band_gap_with_spin_orbit_eV": 0.0, "states_at_fermi_level_with_spin_orbit_per_eV_per_atom": null, "dimensions_of_bonding": 3, "is_polar": false, "nearest_neighbours_Å": {"B–B": 1.73, "Al–B": 2.3, "Pu–B": 2.64}, "neighbours": {"Pu": "14 B at 2.64 to 2.76 Å, 4 Al at 2.99 to 3.11 Å and 2 Pu at 3.59 Å", "Al": "10 B (2 at 2.30, 4 at 2.36 and 4 at 2.39 Å), 1 Al at 2.64 Å and 4 Pu at 2.99 to 3.11 Å", "B1": "3 B (1 at 1.75, 1 at 1.76 and 1 at 1.89 Å), 2 Al at 2.36 Å and 4 Pu (2 at 2.71 and 2 at 2.76 Å)", "B2": "3 B (1 at 1.73 and 2 at 1.76 Å), 4 Al at 2.39 Å and 2 Pu at 2.64 Å", "B3": "3 B (1 at 1.73, 1 at 1.76 and 1 at 1.87 Å), 2 Al at 2.36 Å and 4 Pu (2 at 2.74 and 2 at 2.76 Å)", "B4": "3 B (1 at 1.75, 1 at 1.87 and 1 at 1.89 Å), 2 Al at 2.30 Å and 4 Pu (2 at 2.73 and 2 at 2.76 Å)"}, "lowest_mixture_of_other_formulas": [{"formula": "PuB4", "space_group": "P4/mbm", "share_of_atoms": 0.833, "formation_energy_eV_per_atom": -0.605, "structure_is_from": "the Materials Project"}, {"formula": "Al", "share_of_atoms": 0.167}], "energy_above_that_mixture_meV_per_atom": 19}, "structure": {"cell": {"a": 5.947, "b": 11.528, "c": 3.587}, "sites": [["Pu", "4g", 0.1287, 0.1507, 0], ["Al", "4g", 0.1376, 0.4099, 0], ["B", "4h", 0.0271, 0.693, 0.5], ["B", "4h", 0.114, 0.5467, 0.5], ["B", "4h", 0.1322, 0.969, 0.5], ["B", "4h", 0.2098, 0.8122, 0.5]], "relaxed_in": "r²SCAN", "before_relaxation": {"source": "a calculated one from the Alexandria database", "space_group": "Pbam", "cell": {"a": 5.946, "b": 11.528, "c": 3.587}, "sites": [["Pu", "4g", 0.1302, 0.1496, 0], ["Al", "4g", 0.1386, 0.4093, 0], ["B", "4h", 0.0267, 0.693, 0.5], ["B", "4h", 0.1138, 0.5467, 0.5], ["B", "4h", 0.133, 0.9686, 0.5], ["B", "4h", 0.2101, 0.8121, 0.5]]}}, "notes_on_the_results": {"notes": ["The values with spin–orbit coupling rest on a further run, with no atom moved and the spins started along c. All the others leave it out. With Pa to Cm we haven't tested the coupling's effect on the formation energy against measurement, and it can differ much between functionals and between programs. The states vary steeply with energy near the Fermi level, so their average can be far from the density at that level itself.", "The states at the Fermi level are averaged over about 0.1 eV. Its bands overlap so little that this average may be what gives it most of them, so they and the Sommerfeld coefficient are only rough.", "The formation energy is relative to distorted δ-Pu (not its usual form, antiferromagnetic in r²SCAN, unlike the real metal), fcc Al and α-rhombohedral B.", "The relaxed crystal is itself among the listed phases, one from Alexandria.", "It has no gap, as the valence and conduction bands overlap, by at least 0.05 eV. DFT can miss strong correlation in the 5f bands of plutonium, so the real states at the Fermi level may be quite different.", "With spin–orbit coupling it has no gap, as the valence and conduction bands overlap by at least 0.21 eV. Without it there is none, as they overlap by at least 0.05 eV. The two overlaps come from different k-points, so a change in them needn't all be the coupling's."]}, "run_times": {"relaxation_and_ground_state": ["The learned potential PET-OMat, first guess at the structure, which DFT may not use (24 atoms): 9 s on 4 vCPUs (AMD EPYC).", "r²SCAN single point (24 atoms, 48 k-points, spin-polarised): 34 s on 4 vCPUs (AMD EPYC).", "r²SCAN single point, 18 runs (spin-polarised): from 19 s (24 atoms, 150 k-points, light settings) to 4.5 min (24 atoms, 360 k-points) on 16 vCPUs, summing to 19 min.", "r²SCAN relaxation, 2 runs (24 atoms, 160 k-points, spin-polarised): 2.9 min (8 steps) and 4.3 min (6 steps) on 16 vCPUs (Intel Xeon).", "r²SCAN single point with band energies, 2 runs (24 atoms, 360 k-points, spin-polarised): 97 s (bands at 14 k-points) and 2.1 min (bands at 179 k-points) on 16 vCPUs (Intel Xeon).", "r²SCAN single point with density of states (24 atoms, 120 k-points, 960-point k-mesh for the density of states, spin-polarised): 91 s on 16 vCPUs (Intel Xeon).", "r²SCAN+SOC single point with density of states (24 atoms, 120 k-points, 960-point k-mesh for the density of states): 16 min on 16 vCPUs (Intel Xeon).", "r²SCAN+SOC single point with band energies (24 atoms, 120 k-points, bands at 13 k-points): 6.4 min on 16 vCPUs (Intel Xeon).", "Together these used 15 vCPU-hours."]}}